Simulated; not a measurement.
{"reaction": "Ir(MeCp)(chd) + HF → IrF(chd) + MeCpH", "what": "Exchange of MeCp in (1,3-cyclohexadiene)(methylcyclopentadienyl)iridium with HF, in the gas", "ligands": {"MeCp": "methylcyclopentadienyl", "chd": "1,3-cyclohexadiene"}, "about": "Each species is calculated as one uncharged molecule in vacuum, in its lowest form found, whatever its form in a real solid, liquid or vapour. Molecules are chosen to fill series, and some have never been made.", "series": ["Exchange of MeCp in Ir(MeCp)(chd) with a co-reactant, in the gas"], "method": {"program": "The DFT code, in Gaussian basis sets, with all electrons and scalar relativity (X2C).", "structures": "Shapes, conformers and spins were searched with the learned potential OrbMol-v2. The lowest few of each spin were then relaxed in PBE0-D3(BJ), which also gave the harmonic vibrations. That used x2c-TZVPPall on C and H, and the energies' basis on other atoms.", "energies": "Single points on those structures, each with a search for lower electronic states, in x2c-TZVPPall (quadruple zeta from K on) with added diffuse functions, and with no counterpoise correction. Open shells are unrestricted, and so is a singlet where that lowers it. Each species has the spin that is lowest in ωB97M-V, which is the main method. ωB97M(2) is a double hybrid. Its second-order term can fail badly for a partly filled d shell, above all in the first row.", "CCSD(T)": "On restricted Hartree–Fock orbitals, in x2c-TZVPPall, plus MP2's change on going to x2c-QZVPPall with added diffuse functions. Hf to Hg instead have cc-pwCVTZ-PP and cc-pwCVQZ-PP, with core potentials. The valence is correlated, with any shells just under it, and the rest is frozen. It isn't extrapolated to a complete basis.", "thermal_terms": "An ideal gas at 1 bar, of rigid rotors with PBE0-D3(BJ)'s unscaled harmonic vibrations. The entropy of modes under about 100 cm⁻¹ is damped by Grimme's formula. Only one conformer counts, so entropies and free energies of floppy molecules are rough. All the methods share these terms, and the spin–orbit shift.", "charges_and_bond_orders": "Intrinsic charges and spin populations come from the DFT code's own form of intrinsic atomic orbitals, and bond orders are Wiberg–Mayer indices in similar orbitals.", "spin_orbit_coupling": "Its shift is that of self-consistent two-component PBE0, in a triple-zeta basis with spin–orbit core potentials on heavy atoms. A light degenerate radical has its first-order lowering instead, and a free F, Cl or Br atom has its hydride's shift plus that lowering (an atom's from the DFT code's built-in PBE atom)."}, "check_against_measurements": "This reaction counts as unchecked, as the check had too few cases like it. On 30 measured exchange enthalpies (nearly all the mean, per ligand, of replacing all of a centre's halides, methyls or hydrides with HF or water), ωB97M-V is off by a mean of 5 kJ/mol (11%), and passes the marks that were set beforehand.", "check_of_the_search": "Of 139 random reactions that were searched again, with 2.5 times the effort and other random starts, 0 of 263 species and 2 of 32 saddles came out over 4 kJ/mol lower. The largest fall in a barrier was 41 kJ/mol (13%). The reaction enthalpies moved by a mean of 0.1 kJ/mol (0.04%). That leaves out 1 whose repeat hadn't ended.", "products_less_reactants": {"enthalpy_at_298_K_kJ_per_mol": {"ωB97M-V": 184.0, "PBE0-D3(BJ)": 181.3, "r²SCAN-D4": 154.8, "ωB97M(2)": 205.1, "CCSD(T)": 186.0}, "agreement": "The 5 values agree on its sign. They span 50 kJ/mol, or 27% of ωB97M-V's.", "its_parts_kJ_per_mol": {"ωB97M-V electronic energy": 183.7, "spin–orbit shift": -0.2, "PBE0-D3(BJ) zero-point energy": 3.2, "heating to 298 K": -2.7}, "PBE0-D3(BJ)_entropy_at_298_K_J_per_mol_K": 56, "ωB97M-V_Gibbs_energy_at_1_bar_kJ_per_mol": {"298 K": 167, "500 K": 156, "700 K": 145}, "D3(BJ)_dispersion's_part_of_PBE0's_value_kJ_per_mol": 18.4}, "barrier": {"path": "One step, in the reactant's spin, in which one molecule of the co-reactant binds to the centre, and passes a hydrogen to the leaving ligand's donor atom. No other mechanism was searched, and one may be faster. Any complex of the two reactants isn't calculated here. Where a Lewis acid meets a base such as NH3 or H2O, the barrier from their complex can be higher by 100 kJ/mol or more.", "search": "It's the lowest found in 24 tries with the learned potential OrbMol-v2, refined in PBE0-D3(BJ). Only the potential's own saddle, which lies close by, was followed downhill to both sides.", "check_against_measurements": "This kind of step is unchecked, as the check had no such case. A check on 9 measured activation energies (of β-hydride elimination from alkyls of B, Al and Ga, and of the decay of SiH4, Si2H6 and GeH4) missed its marks, as only 5 gave a saddle in PBE0. With ωB97M-V added for such saddles, 9 of the same cases give one, and ωB97M-V is off by a mean of 10 kJ/mol (6.3%), and most on Si2H6, whose saddle lies under its products. Its changes between like molecules are 83% off, and too few are clear for a verdict.", "notes": ["In enthalpy the saddle lies below the separate products, so parting those takes more than this barrier."], "from_the_separate_reactants_to_the_saddle_without_tunnelling": {"enthalpy_at_298_K_kJ_per_mol": {"ωB97M-V": 137.2, "PBE0-D3(BJ)": 126.7, "r²SCAN-D4": 97.4, "ωB97M(2)": 145.6, "CCSD(T)": 146.8}, "agreement": "The 5 values agree on its sign. They span 49 kJ/mol, or 36% of ωB97M-V's.", "its_parts_kJ_per_mol": {"ωB97M-V electronic energy": 148.3, "spin–orbit shift": -1.7, "PBE0-D3(BJ) zero-point energy": -5.7, "heating to 298 K": -3.7}, "PBE0-D3(BJ)_entropy_at_298_K_J_per_mol_K": -137, "ωB97M-V_Gibbs_energy_at_1_bar_kJ_per_mol": {"298 K": 178, "500 K": 208, "700 K": 238}, "D3(BJ)_dispersion's_part_of_PBE0's_value_kJ_per_mol": -6.2}, "saddle_in_PBE0-D3(BJ)": {"imaginary_wavenumber_cm⁻¹": 905, "breaking": [{"bond": "F–H", "length_Å": 1.192, "order": 0.34}, {"bond": "Ir–C", "length_Å": 3.009, "order": 0.03}], "forming": [{"bond": "C–H", "length_Å": 1.338, "order": 0.43}, {"bond": "Ir–F", "length_Å": 2.145, "order": 0.22}], "moving_hydrogen's_intrinsic_charge_e": 0.35, "centre's_intrinsic_charge_e": 0.79, "atoms_Å": "Ir 0.000 0.000 0.000; C -2.272 -0.290 1.951; C -1.759 -1.611 1.695; C -2.584 -2.783 1.308; C -0.369 -1.568 1.751; C 0.038 -0.244 2.178; C -1.120 0.536 2.253; H -3.262 -0.097 2.347; H -3.142 -2.576 0.390; H -3.317 -3.016 2.084; H -1.968 -3.665 1.140; H 0.283 -2.422 1.637; H 1.013 0.029 2.550; H -1.160 1.567 2.573; C 1.691 -1.420 -2.023; C 2.652 -1.097 -0.876; C 2.082 0.016 -0.025; C 1.543 1.197 -0.650; C 0.668 0.910 -1.746; C 0.498 -0.495 -1.979; H 2.189 -1.338 -2.996; H 1.335 -2.449 -1.946; H 3.640 -0.808 -1.251; H 2.808 -1.977 -0.249; H 2.609 0.185 0.911; H 1.677 2.205 -0.279; H 0.080 1.683 -2.223; H -0.334 -0.771 -2.619; F -2.086 0.115 -0.486; H -2.425 -0.026 0.648"}}, "rates": {"method": "Transition-state theory for this one path, with no tunnelling or recrossing, for a free precursor molecule in 100 Pa of the co-reactant. It's capped where the step or its reverse would outrun the collisions of hard spheres 5 Å across. Where the two bind by over about 90 kJ/mol, most of the precursor can be held as their complex, and reacts more slowly than this. It's the forward rate alone, in the high-pressure limit, so a small molecule at a reactor's pressure can be far slower, and a surface far faster. The rates aren't checked against measurements, and an error of 10 kJ/mol changes one 8-fold at 300 °C. The methods share their entropies, whose error can be tenfold too, and isn't in the spread.", "200 °C": {"log10_of_the_rate_per_s": {"ωB97M-V": -12.5, "PBE0-D3(BJ)": -11.3, "r²SCAN-D4": -8.1, "ωB97M(2)": -13.4, "CCSD(T)": -13.6}, "spread_across_methods_in_powers_of_ten": 5.5, "in_ωB97M-V": {"set_by": "the saddle", "ΔH_kJ_per_mol": 137, "log10_of_the_prefactor_of_exp(−ΔH/RT)_per_s": 2.6}}, "300 °C": {"log10_of_the_rate_per_s": {"ωB97M-V": -9.9, "PBE0-D3(BJ)": -8.9, "r²SCAN-D4": -6.2, "ωB97M(2)": -10.6, "CCSD(T)": -10.7}, "spread_across_methods_in_powers_of_ten": 4.5, "in_ωB97M-V": {"set_by": "the saddle", "ΔH_kJ_per_mol": 137, "log10_of_the_prefactor_of_exp(−ΔH/RT)_per_s": 2.6}}, "400 °C": {"log10_of_the_rate_per_s": {"ωB97M-V": -8.0, "PBE0-D3(BJ)": -7.2, "r²SCAN-D4": -4.9, "ωB97M(2)": -8.7, "CCSD(T)": -8.7}, "spread_across_methods_in_powers_of_ten": 3.8, "in_ωB97M-V": {"set_by": "the saddle", "ΔH_kJ_per_mol": 137, "log10_of_the_prefactor_of_exp(−ΔH/RT)_per_s": 2.6}}}, "species": [{"species": "Ir(MeCp)(chd)", "name": "(1,3-cyclohexadiene)(methylcyclopentadienyl)iridium", "formula": "C12H15Ir", "spin": "singlet", "spins_tried": ["singlet", "triplet"], "starts_relaxed": {"by the learned potential": 54, "by DFT, until clearly higher": 6}, "in_PBE0-D3(BJ)": {"bonds_to_the_centre": [{"ligand": "MeCp", "count": 1, "binds": "by 5 of its 5 possible donor atoms", "distances_Å": {"Ir–C": [2.173, 2.184, 2.195, 2.249, 2.252]}, "sum_of_those_bonds'_orders": 1.39, "ligand's_intrinsic_charge_e": -0.36}, {"ligand": "chd", "count": 1, "binds": "by 4 of its 4 possible donor atoms", "distances_Å": {"Ir–C": [2.104, 2.106, 2.119, 2.121]}, "sum_of_those_bonds'_orders": 1.98, "ligand's_intrinsic_charge_e": -0.41}], "angles_degrees": {"MeCp–Ir–chd": [175]}, "centre's_charge_e": {"intrinsic": 0.76, "Bader": 0.54}, "dipole_moment_D": 1.13, "highest_filled_level_eV": -5.67, "orbital_gap_eV": 5.47, "zero_point_energy_kJ_per_mol": 624.0, "entropy_at_298_K_J_per_mol_K": 450, "strongest_harmonic_infrared_bands_[cm⁻¹,km/mol]": [[3015, 30], [3030, 126], [3049, 33], [3089, 36], [3139, 61]], "atoms_Å": "Ir 0.000 0.000 0.000; C -2.000 0.080 1.025; C -1.560 -1.269 0.880; C -2.289 -2.362 0.179; C -0.340 -1.409 1.619; C -0.026 -0.130 2.180; C -1.060 0.781 1.826; H -2.896 0.493 0.587; H -2.875 -1.972 -0.654; H -2.975 -2.868 0.864; H -1.595 -3.105 -0.213; H 0.216 -2.322 1.754; H 0.836 0.098 2.788; H -1.109 1.822 2.104; C 1.606 -1.302 -2.245; C 2.654 -0.591 -1.389; C 1.988 0.484 -0.559; C 1.057 1.394 -1.172; C 0.080 0.732 -1.971; C 0.244 -0.698 -1.986; H 1.850 -1.231 -3.312; H 1.571 -2.367 -2.007; H 3.441 -0.149 -2.011; H 3.149 -1.298 -0.720; H 2.618 0.914 0.215; H 1.015 2.457 -0.973; H -0.752 1.259 -2.419; H -0.589 -1.258 -2.404"}}, {"species": "HF", "name": "hydrogen fluoride", "formula": "HF", "smiles": "F", "spin": "singlet"}, {"species": "IrF(chd)", "name": "(1,3-cyclohexadiene)fluoroiridium", "formula": "C6H8FIr", "spin": "singlet", "spins_tried": ["singlet", "triplet"], "starts_relaxed": {"by the learned potential": 46, "by DFT, until clearly higher": 2}, "in_PBE0-D3(BJ)": {"bonds_to_the_centre": [{"ligand": "F", "count": 1, "distances_Å": {"Ir–F": 1.886}, "bond_order": 0.54, "relaxed_force_constant_N_per_m": 384, "ligand's_intrinsic_charge_e": -0.6}, {"ligand": "chd", "count": 1, "binds": "by 4 of its 4 possible donor atoms", "distances_Å": {"Ir–C": [2.058, 2.058, 2.093, 2.093]}, "sum_of_those_bonds'_orders": 2.48, "ligand's_intrinsic_charge_e": -0.05}], "angles_degrees": {"F–Ir–chd": [167]}, "centre's_charge_e": {"intrinsic": 0.65, "Bader": 0.67}, "dipole_moment_D": 3.98, "highest_filled_level_eV": -6.29, "orbital_gap_eV": 4.79, "zero_point_energy_kJ_per_mol": 335.3, "entropy_at_298_K_J_per_mol_K": 367, "strongest_harmonic_infrared_bands_[cm⁻¹,km/mol]": [[610, 103], [631, 33], [1053, 22], [3037, 20], [3049, 45]], "atoms_Å": "Ir 0.000 0.000 0.000; F -1.823 -0.073 -0.477; C 1.286 2.404 1.124; C 1.676 2.402 -0.356; C 1.552 1.002 -0.907; C 2.081 -0.120 -0.184; C 1.724 -0.117 1.182; C 0.908 1.006 1.549; H 0.434 3.064 1.295; H 2.099 2.770 1.760; H 2.698 2.764 -0.510; H 1.020 3.062 -0.926; H 1.582 0.925 -1.991; H 2.546 -0.980 -0.649; H 1.902 -0.975 1.818; H 0.404 0.932 2.509"}}, {"species": "MeCpH", "name": "1-methylcyclopentadiene", "formula": "C6H8", "smiles": "CC1=CC=CC1", "spin": "singlet"}], "run_times": ["search over shapes, conformers and spins, with the learned potential OrbMol-v2, 4 runs (2 to 28 atoms): 10 to 355 s each on 4 vCPUs (AMD EPYC).", "PBE0-D3(BJ) relaxations and vibrations, in the DFT code (28 atoms): 721 s on 16 vCPUs (AMD EPYC).", "single points in four functionals, with PBE0's charges and bond orders, in the DFT code, 2 runs (28 to 30 atoms): 167 to 203 s each on 16 vCPUs (AMD EPYC).", "PBE0-D3(BJ) relaxations and vibrations, in the DFT code, 2 runs (2 to 14 atoms): 4 to 38 s each on 4 vCPUs (AMD EPYC).", "single points in four functionals, with PBE0's charges and bond orders, in the DFT code, 2 runs (2 to 14 atoms): 9 to 54 s each on 4 vCPUs (AMD EPYC).", "PBE0-D3(BJ) relaxations and vibrations, in the DFT code (16 atoms): 365 s on 8 vCPUs (AMD EPYC).", "single points in four functionals, with PBE0's charges and bond orders, in the DFT code (16 atoms): 536 s on 8 vCPUs (AMD EPYC).", "PBE0 single points without and with spin–orbit coupling, in the DFT code, 2 runs (16 to 28 atoms): 17 to 24 s each on 8 vCPUs (AMD EPYC).", "CCSD(T) in a triple-zeta basis, and MP2 in a quadruple-zeta one, in the DFT code, 2 runs (28 to 30 atoms): 76 to 109 s each on one H200.", "PBE0 single points without and with spin–orbit coupling, in the DFT code, 2 runs (2 to 14 atoms): 3 to 6 s each on 4 vCPUs (AMD EPYC).", "CCSD(T) in a triple-zeta basis, and MP2 in a quadruple-zeta one, in the DFT code (2 atoms): 3 s on 4 vCPUs (AMD EPYC).", "CCSD(T) in a triple-zeta basis, and MP2 in a quadruple-zeta one, in the DFT code, 2 runs (14 to 16 atoms): 27 to 544 s each on 16 vCPUs (AMD EPYC).", "search for the saddle point, with the learned potential OrbMol-v2 (30 atoms): 699 s on 4 vCPUs (AMD EPYC).", "PBE0-D3(BJ) saddle search and vibrations, in the DFT code (30 atoms): 324 s on 16 vCPUs (AMD EPYC).", "PBE0 single points without and with spin–orbit coupling, in the DFT code (30 atoms): 19 s on 16 vCPUs (AMD EPYC)."]}